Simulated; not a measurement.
{"formula": "Cs3Bi2Br9", "space_group": "P-3m1", "property": "relaxed structure and ground state", "method": {"name": "BLYP", "program": "dft", "in_general": "The crystal is relaxed with density functional theory in a plane-wave PAW code, using BLYP, a GGA functional, with spin. DFT starts from a learned potential's guess (PET-MAD or PET-OMat) where that lies near the starting structure, and from the starting structure too where the guess goes far. A few collinear magnetic orders are tried wherever a moment survives, and the relaxation keeps the starting symmetry unless such an order lowers it. All this is at 0 K, for perfectly ordered crystals, without zero-point energy, spin–orbit coupling, a Hubbard U or long-range dispersion forces.", "caveats": ["Spin–orbit coupling, which is left out, may narrow this gap. In our tests on 266 insulators with bismuth, pooled over methods from PBE and r²SCAN to hybrids and G₀W₀, it took 0.45 eV off the gap in the median, and up to 1.7."]}, "structure": {"cell": {"a": 8.476, "c": 10.431}, "sites": [["Cs", "1a", 0, 0, 0], ["Cs", "2d", "1/3", "2/3", 0.3386], ["Bi", "2d", "1/3", "2/3", 0.8178], ["Br", "3e", 0.5, 0, 0], ["Br", "6i", 0.1736, 0.8264, 0.6716]], "relaxed_in": "BLYP", "starting_structure": "a measured one from the Crystallography Open Database", "before_relaxation": {"space_group": "P-3m1", "cell": {"a": 7.972, "c": 9.867}, "sites": [["Cs", "1a", 0, 0, 0], ["Cs", "2d", "1/3", "2/3", 0.3331], ["Bi", "2d", "1/3", "2/3", 0.8082], ["Br", "3e", 0.5, 0, 0], ["Br", "6i", 0.1676, 0.8324, 0.6606]]}}, "values": {"volume_Å3_per_atom": 46.35, "density_g_per_cm3": 3.93, "formation_energy_eV_per_atom": -1.298, "band_gap_eV": 2.68, "least_direct_gap_eV": 2.68, "magnetic_order": "none"}, "measured": ["Measured at an unlisted temperature: a = 7.972 Å and c = 9.867 Å (Lazarini, Acta Crystallographica B 33, 2961, 1977; COD 2106376). The relaxed volume is 19.5% larger. In the measured cell, the relaxed fractional coordinates put every atom within 0.14 Å of its measured place."], "notes_on_the_results": {"notes": ["Relaxed Cs₃Bi₂Br₉: space group P-3m1, 14 atoms in the primitive cell, 46.35 Å³ per atom, 3.93 g/cm³", "Neighbours: Cs1 has 12 Br (6 at 4.24 and 6 at 4.27 Å) [CsBr₁₂ cuboctahedron]. Cs2 has 12 Br (3 at 4.19, 6 at 4.24 and 3 at 4.30 Å) [CsBr₁₂ cuboctahedron]. Bi has 6 Br (3 at 2.80 and 3 at 3.10 Å). Br1 has 2 Bi at 3.10 Å (180° apart) and 4 Cs (2 at 4.24 and 2 at 4.30 Å). Br2 has 1 Bi at 2.80 Å and 4 Cs (1 at 4.19, 2 at 4.24 and 1 at 4.27 Å).", "Formation energy: −1.298 eV per atom, from bcc Cs (space group Im-3m), rhombohedral Bi (space group R-3m) and solid Br₂ (space group Cmce).", "Magnetism: no moments survive from a start with parallel spins.", "Band gap (BLYP): 2.68 eV, direct, at Γ. Spin–orbit coupling, which is left out, may narrow this gap. In our tests on 266 insulators with bismuth, pooled over methods from PBE and r²SCAN to hybrids and G₀W₀, it took 0.45 eV off the gap in the median, and up to 1.7."]}, "run_times": {"this_calculation": ["BLYP single point (14 atoms, 18 k-points, spin-polarised): 13 s on 4 vCPUs (AMD EPYC).", "BLYP relaxation (14 atoms, 18 k-points, 8 steps): 15 s on 4 vCPUs (AMD EPYC).", "BLYP relaxation (14 atoms, 72 k-points, 2 steps): 6 s on 16 vCPUs (AMD EPYC).", "BLYP single point with band energies, 2 runs (14 atoms, 18 k-points): 7 s (bands at 4 k-points) and 15 s (bands at 35 k-points) on 4 vCPUs (AMD EPYC).", "Together these used 4.9 vCPU-minutes."]}}